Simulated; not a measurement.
{"formula": "Li3NbO4", "space_group": "P2/c", "property": "point defect", "of": {"defect": "interstitial Li"}, "method": {"name": "r²SCAN supercell at one k-point, searched from several starting structures in PBEsol, corrected for its size, and set against HSE06's band edges", "program": "VASP 6.6.1, with our DFT code for the band edges and the permittivity, and pydefect 0.10.1 for the correction"}, "notes": ["Charges from +1 to −1 were calculated, in a supercell of 96 atoms whose images lie 9.8 Å apart. There, at one mean-value k-point, away from Γ, VASP relaxed seven defect structures with PBEsol, and then, with r²SCAN, the best at each charge that the defect held. A relaxation stops, often at its first step in the second functional, once it is predicted to gain under 4 meV more in the first or 8 meV in the second, and that gain is counted. One that runs out of steps may have up to 50 meV left. The size correction (after Kumagai and Oba) uses a static permittivity of 15 to 29 by axis.", "Only its likeliest places were calculated, so a lower one may have been missed. Only the nearest neighbours are listed, so longer bonds may be left out. In such a compound of Nb, HSE06's gap may be too wide as well as too narrow, and the levels' depths err with it. The edges' error also passes into the formation energies of charged states, and of those with a shallow or localised carrier.", "The remaining notes are on the crystal's structure and ground state.", "In a wide-gap oxide of Ti, V, Nb, Ta, Mo or W, the gap in r²SCAN is typically 0 to 15% below the measured edge of absorption, by our tests."], "caution": "Some of these results are doubtful; see the notes after them.", "values": {"host_band_gap_eV": 5.48, "stable_charges": [1, 0], "further_charges_may_be_stable": true, "transition_levels": [{"charges": "+1/0", "above_valence_band_eV": 4.38, "below_conduction_band_eV": 1.1, "kind": "electron localised at the defect"}], "formation_energy_with_fermi_level_at_valence_band_top_eV": {"+1": -3.23, "0": 1.15}, "formation_energy_with_fermi_level_in_mid_gap_eV": -0.49, "growth_for_these_energies": {"favours_the_defect": "most", "chemical_potentials_from_elements_at_0_K_eV": {"Li": -1.02}, "in_equilibrium_with": ["solid Li₈Nb₂O₉ from the Materials Project", "solid LiNbO₂ from the Materials Project"]}, "opposite_growth": {"chemical_potentials_from_elements_at_0_K_eV": {"Li": -2.95}, "in_equilibrium_with": ["O₂ gas at 1000 K and 1 bar", "solid LiNbO₃ from the Materials Project"], "adds_to_formation_energy_eV": 1.93}, "unpaired_electrons": {"+1": 0, "0": 1}, "capture_of_a_carrier": {"charge_before": 0, "captures": "hole", "zero_phonon_line_eV": 4.37, "relaxation_energy_eV": 1.26, "mean_phonon_energy_meV": 66, "huang_rhys_factor": 19.1, "classical_barrier_to_nonradiative_capture_eV": 1.92, "emission_peak_if_radiative_eV": 3.11, "emission_width_at_300_K_eV": 0.74}}, "structure": {"cell": {"a": 5.11, "b": 6.009, "c": 5.109, "beta": 108.78}, "sites": [["Li", "2e", 0, 0.0884, 0.25], ["Li", "2e", 0, 0.6283, 0.25], ["Li", "2f", 0.5, 0.8713, 0.25], ["Nb", "2f", 0.5, 0.3416, 0.25], ["O", "4g", 0.257, 0.136, 0.0172], ["O", "4g", 0.2749, 0.3901, 0.4976]], "relaxed_in": "r²SCAN", "starting_structure": "a calculated one from the Open Quantum Materials Database"}, "ground_state": {"method": "r²SCAN", "program": "our DFT code", "energy_above_hull_meV_per_atom": 6, "magnetic_order": "none"}, "notes_on_the_results": {"notes": ["Aligned by the mean electrostatic potential, HSE06's valence-band top lies 0.76 eV below r²SCAN's, and its conduction-band bottom 0.40 eV above r²SCAN's, whose gap is 4.32 eV with the supercell's settings. Unless it is said below, a deep level stays put while those edges move, so its depth changes by that edge's shift.", "At the level (+1/0) the electron is localised on a pair of Nb that were 3.17 Å apart. Its energy is taken from the orbital that it fills, in the distorted cell with that orbital empty, since r²SCAN would spread it out, and moves with the conduction-band bottom from r²SCAN to HSE06.", "At a charge of +1, it has 4 O at 1.84 to 1.88 Å and 3 Li at 2.18 to 2.25 Å. At a charge of −1, it has 4 O at 1.72 to 1.95 Å. At a charge of 0 the defect has the localised electron. It is shared by two Nb, which close from 3.17 to 2.93 Å and hold 40% and 33% of its orbital.", "From its element at 0 K, whatever else that would form, it costs 1.02 eV less.", "At a charge of 0 the defect can capture a hole from the valence-band top, which frees 4.37 eV. The atoms then move, by 2.2 amu^½ Å in mass-weighted distance, and give 1.26 eV to phonons, so the emission peaks at 3.11 eV. Of that relaxation, 0.39 eV is the correction for the cell's size, mostly for the ions' polarisation beyond it. The motion and its forces are only those within the cell. By the forces that set off that motion, the phonons' mean energy is 66 meV, and so the Huang–Rhys factor is 19. That makes the band 0.68 eV wide at half its height in the cold, and 0.74 eV at 300 K. The two states' parabolas cross 1.9 eV up, which is the classical barrier to capture without light. Any error in HSE06's gap passes into these energies. Stiff modes rule the phonons' mean energy, so the Huang–Rhys factor is a lower bound. The hole is taken from its band's edge, though by this method it first traps itself in this crystal, by 0.72 eV, which would lower the zero-phonon line by as much. In our tests in GaN, this method's emission peaks were 0.15 to 0.9 eV too low.", "At a charge of −1 the defect has more electrons than its kind usually holds. The extra electrons may be trapped on the host's atoms beside it, and no run shows whether they would be lower if trapped far away.", "A charge more negative than 0 would be unusual for this defect, and isn't counted. By this method an electron also traps itself in the perfect crystal, by 0.81 eV, so no more than the rest of its depth binds it to the defect. Whether a charge more negative than 0 is stable isn't known, since that turns on an energy that this method can't give.", "These numbers aren't settled, and are only for information. With the Fermi level at the valence-band top, the formation energy came out at 6.43 eV at a charge of −1. Counted from the valence-band top, the runs put the level (0/−1) at 5.29 eV.", "O₂ is taken as no richer than at 1000 K and 1 bar, and all else is at 0 K. With the Fermi level less than 3.23 eV above the valence-band top its energy is below zero, so it would form until it had pushed the Fermi level back.", "The remaining notes are on the crystal's structure and ground state.", "The crystal lies 6 meV per atom above another structure of this formula, a measured one (COD 2009724) in space group I-43m."], "on_the_method": {"known_error": "This sort of defect wasn't checked systematically, but donors' levels deeper than 0.1 eV were 0.4 eV from measured ones on average, and anion vacancies' 0.6 eV; formation energies were 0.5 eV off for Schottky and Frenkel pairs, nearly all in halides, and a like calculation of neutral oxygen vacancies was 0.8 eV off."}}, "run_times": {"this_property": ["Our DFT code, r²SCAN single point (16 atoms, 60 k-points): 5 s on 4 vCPUs (Intel Xeon).", "Our DFT code, HSE06 single point with band energies (16 atoms, 45 k-points, bands at 6 k-points): 29 s on 16 vCPUs (AMD EPYC).", "Our DFT code, r²SCAN single point with band energies (16 atoms, 144 k-points, bands at 4 k-points): 9 s on 4 vCPUs (Intel Xeon).", "Our DFT code, r²SCAN DFPT Γ-point phonons, permittivity and Born charges with their ground state (16 atoms, 60 k-points, further k-points of its own for the field's response): 24 s on 16 vCPUs (AMD EPYC).", "pydefect, finite-size charge corrections, 14 runs: 2 to 5 s each on 4 vCPUs, summing to 37 s.", "Its runs, timed or not, include those on the perfect crystal, and any on an element, but not those behind its hull of competing phases."]}}